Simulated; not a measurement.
{"formula": "CaMn2P2", "space_group": "I4/mmm", "property": "band gap and magnetic moments under pressure", "method": {"name": "r²SCAN, from cells of slightly less and more volume with the shape and atoms relaxed, at 0 K", "program": "dft", "known_error": "In our tests of r²SCAN on nine mostly stiff crystals without moments, the gap's dE/d ln V was on average 1.0 eV from the measured one and its dE/dP 7 meV per GPa, though a soft crystal's error per GPa can be many times that, and those tests say nothing of a magnet's slopes."}, "notes": ["The remaining notes are on the crystal's structure and ground state.", "r²SCAN can choose the wrong magnetic order, or give one to a crystal that really has none."], "caution": "Some of these results are doubtful; see the notes after them.", "values": {"gap_slope_with_pressure_meV_per_GPa": -47.5, "gap_slope_with_log_volume_eV": 2.44, "least_direct_gap_slope_with_log_volume_eV": null, "log_moment_slope_with_log_volume": 0.52, "hydrostatic_bulk_modulus_GPa": 51.3}, "structure": {"cell": {"a": 3.898, "c": 12.03}, "sites": [["Ca", "2a", 0, 0, 0], ["Mn", "4d", 0, 0.5, 0.25], ["P", "4e", 0, 0, 0.3664]], "relaxed_in": "r²SCAN", "starting_structure": "a calculated one from the Open Quantum Materials Database"}, "ground_state": {"method": "r²SCAN", "program": "dft", "energy_above_hull_meV_per_atom": 68, "band_gap_eV": 0.19, "magnetic_order": "antiferromagnetic"}, "notes_on_the_results": {"notes": ["With 1% less and more volume (steps of 0.01 in ln V), and the shape and atoms relaxed, in the same magnetic order, the pressure changes by +0.52 and −0.51 GPa, which is a bulk modulus of 51.3 GPa. Each 1% of volume changes a by 0.22% and c by 0.56%.", "The r²SCAN gap changes by −24 meV when squeezed and by +24 meV when stretched, so dE/d ln V is 2.44 eV and dE/dP is −47.5 meV per GPa.", "The least direct gap changes by −36 meV when squeezed and by +20 meV when stretched. Those make no single slope. The squeezed side alone gives a dE/d ln V of 3.61 eV and the stretched side 1.96, and neither counts as a result.", "The integral of the spin density's size, which is 1.62 μB per atom, changes by −0.52% when squeezed and by +0.51% when stretched, so d ln m/d ln V is 0.52.", "In this method a strain lowers the structure's energy, so it is mechanically unstable, and these results are for it with its symmetry kept.", "The remaining notes are on the crystal's structure and ground state.", "The crystal lies 68 meV per atom above another structure of this formula, one from the Materials Project in space group P-3m1.", "Calculated moments can open a gap as narrow as this crystal's in one that is really a metal, as r²SCAN's do in TaSe₂, though a real gap may also be wider."]}, "run_times": {"this_property": ["r²SCAN relaxation in a fixed cell, 7 runs (5 atoms, 400 k-points, spin-polarised): from 13 s (1 step) to 21 s (3 steps) on 4 vCPUs (AMD EPYC), summing to 1.8 min.", "r²SCAN single point with band energies, 3 runs (5 atoms, 400 k-points, bands at 130 k-points, spin-polarised): 24 s each on 4 vCPUs (AMD EPYC), summing to 72 s.", "Together these used 12 vCPU-minutes."]}}